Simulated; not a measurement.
{"series": "A molecule breaks one of a surface atom's bonds (the etchant: NF₃; the proton's relay: none; the surface: amorphous SiO₂ with 4.1 F per nm²; the site: 2; the atom's end groups at first: F₂; the kind of bond: one to the solid; the earlier steps' gas: HF)", "what_changes": "the number of earlier steps on that atom", "about": "These values are gathered from the members' own records, and the series may have further members that aren't given here. A pair of members is compared in the methods that have both. The methods disagree on it if two put it in opposite orders, each by more than any stated margin, and it's otherwise too close to tell if one is within that margin. Signs are counted likewise. A percentage is null where the mean size is within the margin. Agreement between methods doesn't show that they're right.", "quantities": [{"quantity": "the barrier from the lowest earlier minimum on the surface to the saddle, in eV", "methods_and_checks": ["Plane-wave PAW DFT on slabs in VASP 6.6.1, with no zero-point terms. A learned potential proposed the structures, r²SCAN+rVV10 converged them, and any other method is a single point on those. Where 17 saddles from the same search were set against experiments, mostly for small molecules on silicon and metals, r²SCAN+rVV10's energy from the gas was off by 0.38 eV on average (70% of their mean size), and too low in 16. Against seven measured activation energies of eliminations from silanes, halodisilanes and germanes in the gas, r²SCAN+rVV10 with zero-point terms was off by 0.18 eV on average (8%), and missed our mark on the changes between like reactions (0.28 eV off, or about 100% of their mean size). On those molecules ωB97M-V (7%) and CCSD(T) (5%) met our marks. The highest step of one atom's removal didn't predict the measured activation energies of eight whole etches of Si and SiO₂, and missed our mark. Three of those, all by halogens or their atoms, had a stage for which no path to a stable product was found, and the other five were off by 0.8 eV on average (about 80%). These checks, and any counts of repeated searches, are from calculations in our DFT code, another code. The quickest 26 of 28 steps that were searched afresh in both codes had the same sort of outcome, though in one a search found only a part of the path. Their r²SCAN+rVV10 barriers and other energies differed by a mean 0.018 eV (under 2%), and by at most 0.05 eV but for two reaction energies (0.13 and 0.28 eV), whose searches probably found different products. The other 2 weren't compared. RPBE has no dispersion term, so can put a state that dispersion binds, as it does a large adsorbed molecule, far too high. The methods' agreement is therefore also counted without it. A value “on a cluster” is a hybrid's on the slab, corrected to the named method on a cluster that is cut from it, and so isn't independent of that hybrid's."], "members": [{"member": "0, (*O)₂SiF₂, bond to *O (a back bond)", "note": "Its own record lists a doubt.", "r²SCAN+rVV10": 2.01, "HSE06-D3(BJ)": 2.56, "rev-vdW-DF2": 1.87, "RPBE": 1.9}, {"member": "1, (*O)SiF₃, bond to *O (a back bond)", "note": "Its own record lists a doubt.", "r²SCAN+rVV10": 1.86, "HSE06-D3(BJ)": 2.47, "rev-vdW-DF2": 1.81, "RPBE": 2.29}], "agreement": {"margin": 0.03, "all methods but RPBE": {"on_each_member's_sign": {"agree": 2, "disagree": 0}, "on_each_pair's_order": {"agree": 1, "disagree": 0}}, "all methods": {"on_each_member's_sign": {"agree": 2, "disagree": 0}, "on_each_pair's_order": {"agree": 0, "disagree": 1}}, "HSE06-D3(BJ) against r²SCAN+rVV10": {"on_each_member's_sign": {"agree": 2, "disagree": 0}, "on_each_pair's_order": {"agree": 1, "disagree": 0}, "mean_difference": 0.58, "mean_absolute_difference_as_percent_of_the_mean_size": 30.0, "mean_absolute_difference_in_changes_between_members_as_percent_of_their_mean_size": 40.0}, "rev-vdW-DF2 against r²SCAN+rVV10": {"on_each_member's_sign": {"agree": 2, "disagree": 0}, "on_each_pair's_order": {"agree": 1, "disagree": 0}, "mean_difference": -0.095, "mean_absolute_difference_as_percent_of_the_mean_size": 4.9, "mean_absolute_difference_in_changes_between_members_as_percent_of_their_mean_size": 60.0}, "RPBE against r²SCAN+rVV10": {"on_each_member's_sign": {"agree": 2, "disagree": 0}, "on_each_pair's_order": {"agree": 0, "disagree": 1}, "mean_difference": 0.16, "mean_absolute_difference_as_percent_of_the_mean_size": 14.0, "mean_absolute_difference_in_changes_between_members_as_percent_of_their_mean_size": 360.0}}}, {"quantity": "the largest rise on the whole way from the reactants to the products, any desorption included, in eV", "methods_and_checks": ["Plane-wave PAW DFT on slabs in VASP 6.6.1, with no zero-point terms. A learned potential proposed the structures, r²SCAN+rVV10 converged them, and any other method is a single point on those. Where 17 saddles from the same search were set against experiments, mostly for small molecules on silicon and metals, r²SCAN+rVV10's energy from the gas was off by 0.38 eV on average (70% of their mean size), and too low in 16. Against seven measured activation energies of eliminations from silanes, halodisilanes and germanes in the gas, r²SCAN+rVV10 with zero-point terms was off by 0.18 eV on average (8%), and missed our mark on the changes between like reactions (0.28 eV off, or about 100% of their mean size). On those molecules ωB97M-V (7%) and CCSD(T) (5%) met our marks. The highest step of one atom's removal didn't predict the measured activation energies of eight whole etches of Si and SiO₂, and missed our mark. Three of those, all by halogens or their atoms, had a stage for which no path to a stable product was found, and the other five were off by 0.8 eV on average (about 80%). These checks, and any counts of repeated searches, are from calculations in our DFT code, another code. The quickest 26 of 28 steps that were searched afresh in both codes had the same sort of outcome, though in one a search found only a part of the path. Their r²SCAN+rVV10 barriers and other energies differed by a mean 0.018 eV (under 2%), and by at most 0.05 eV but for two reaction energies (0.13 and 0.28 eV), whose searches probably found different products. The other 2 weren't compared. RPBE has no dispersion term, so can put a state that dispersion binds, as it does a large adsorbed molecule, far too high. The methods' agreement is therefore also counted without it. A value “on a cluster” is a hybrid's on the slab, corrected to the named method on a cluster that is cut from it, and so isn't independent of that hybrid's."], "members": [{"member": "0, (*O)₂SiF₂, bond to *O (a back bond)", "note": "Its own record lists a doubt.", "r²SCAN+rVV10": 2.01, "HSE06-D3(BJ)": 2.56, "rev-vdW-DF2": 1.87, "RPBE": 2.17}, {"member": "1, (*O)SiF₃, bond to *O (a back bond)", "note": "Its own record lists a doubt.", "r²SCAN+rVV10": 1.86, "HSE06-D3(BJ)": 2.47, "rev-vdW-DF2": 1.81, "RPBE": 2.41}], "agreement": {"margin": 0.03, "all methods but RPBE": {"on_each_member's_sign": {"agree": 2, "disagree": 0}, "on_each_pair's_order": {"agree": 1, "disagree": 0}}, "all methods": {"on_each_member's_sign": {"agree": 2, "disagree": 0}, "on_each_pair's_order": {"agree": 0, "disagree": 1}}, "HSE06-D3(BJ) against r²SCAN+rVV10": {"on_each_member's_sign": {"agree": 2, "disagree": 0}, "on_each_pair's_order": {"agree": 1, "disagree": 0}, "mean_difference": 0.58, "mean_absolute_difference_as_percent_of_the_mean_size": 30.0, "mean_absolute_difference_in_changes_between_members_as_percent_of_their_mean_size": 40.0}, "rev-vdW-DF2 against r²SCAN+rVV10": {"on_each_member's_sign": {"agree": 2, "disagree": 0}, "on_each_pair's_order": {"agree": 1, "disagree": 0}, "mean_difference": -0.095, "mean_absolute_difference_as_percent_of_the_mean_size": 4.9, "mean_absolute_difference_in_changes_between_members_as_percent_of_their_mean_size": 60.0}, "RPBE against r²SCAN+rVV10": {"on_each_member's_sign": {"agree": 2, "disagree": 0}, "on_each_pair's_order": {"agree": 0, "disagree": 1}, "mean_difference": 0.355, "mean_absolute_difference_as_percent_of_the_mean_size": 18.3, "mean_absolute_difference_in_changes_between_members_as_percent_of_their_mean_size": 260.0}}}, {"quantity": "the saddle's energy from the gas, in eV", "methods_and_checks": ["Plane-wave PAW DFT on slabs in VASP 6.6.1, with no zero-point terms. A learned potential proposed the structures, r²SCAN+rVV10 converged them, and any other method is a single point on those. Where 17 saddles from the same search were set against experiments, mostly for small molecules on silicon and metals, r²SCAN+rVV10's energy from the gas was off by 0.38 eV on average (70% of their mean size), and too low in 16. Against seven measured activation energies of eliminations from silanes, halodisilanes and germanes in the gas, r²SCAN+rVV10 with zero-point terms was off by 0.18 eV on average (8%), and missed our mark on the changes between like reactions (0.28 eV off, or about 100% of their mean size). On those molecules ωB97M-V (7%) and CCSD(T) (5%) met our marks. The highest step of one atom's removal didn't predict the measured activation energies of eight whole etches of Si and SiO₂, and missed our mark. Three of those, all by halogens or their atoms, had a stage for which no path to a stable product was found, and the other five were off by 0.8 eV on average (about 80%). These checks, and any counts of repeated searches, are from calculations in our DFT code, another code. The quickest 26 of 28 steps that were searched afresh in both codes had the same sort of outcome, though in one a search found only a part of the path. Their r²SCAN+rVV10 barriers and other energies differed by a mean 0.018 eV (under 2%), and by at most 0.05 eV but for two reaction energies (0.13 and 0.28 eV), whose searches probably found different products. The other 2 weren't compared. RPBE has no dispersion term, so can put a state that dispersion binds, as it does a large adsorbed molecule, far too high. The methods' agreement is therefore also counted without it. A value “on a cluster” is a hybrid's on the slab, corrected to the named method on a cluster that is cut from it, and so isn't independent of that hybrid's."], "members": [{"member": "0, (*O)₂SiF₂, bond to *O (a back bond)", "note": "Its own record lists a doubt.", "r²SCAN+rVV10": 1.69, "HSE06-D3(BJ)": 2.36, "rev-vdW-DF2": 1.62, "RPBE": 2.17}, {"member": "1, (*O)SiF₃, bond to *O (a back bond)", "note": "Its own record lists a doubt.", "r²SCAN+rVV10": 1.66, "HSE06-D3(BJ)": 2.35, "rev-vdW-DF2": 1.67, "RPBE": 2.41}], "agreement": {"margin": 0.03, "all methods but RPBE": {"on_each_member's_sign": {"agree": 2, "disagree": 0}, "on_each_pair's_order": {"agree": 0, "disagree": 0, "too_close_to_tell": 1}}, "all methods": {"on_each_member's_sign": {"agree": 2, "disagree": 0}, "on_each_pair's_order": {"agree": 0, "disagree": 0, "too_close_to_tell": 1}}, "HSE06-D3(BJ) against r²SCAN+rVV10": {"on_each_member's_sign": {"agree": 2, "disagree": 0}, "on_each_pair's_order": {"agree": 0, "disagree": 0, "too_close_to_tell": 1}, "mean_difference": 0.68, "mean_absolute_difference_as_percent_of_the_mean_size": 40.6, "mean_absolute_difference_in_changes_between_members_as_percent_of_their_mean_size": 66.7}, "rev-vdW-DF2 against r²SCAN+rVV10": {"on_each_member's_sign": {"agree": 2, "disagree": 0}, "on_each_pair's_order": {"agree": 0, "disagree": 0, "too_close_to_tell": 1}, "mean_difference": -0.03, "mean_absolute_difference_as_percent_of_the_mean_size": 2.4, "mean_absolute_difference_in_changes_between_members_as_percent_of_their_mean_size": 266.7}, "RPBE against r²SCAN+rVV10": {"on_each_member's_sign": {"agree": 2, "disagree": 0}, "on_each_pair's_order": {"agree": 0, "disagree": 0, "too_close_to_tell": 1}, "mean_difference": 0.615, "mean_absolute_difference_as_percent_of_the_mean_size": 36.7, "mean_absolute_difference_in_changes_between_members_as_percent_of_their_mean_size": 900.0}}}, {"quantity": "the adsorption energy, in eV", "methods_and_checks": ["Plane-wave PAW DFT on slabs in VASP 6.6.1, with no zero-point terms. A learned potential proposed the structures, r²SCAN+rVV10 converged them, and any other method is a single point on those. Where 17 saddles from the same search were set against experiments, mostly for small molecules on silicon and metals, r²SCAN+rVV10's energy from the gas was off by 0.38 eV on average (70% of their mean size), and too low in 16. Against seven measured activation energies of eliminations from silanes, halodisilanes and germanes in the gas, r²SCAN+rVV10 with zero-point terms was off by 0.18 eV on average (8%), and missed our mark on the changes between like reactions (0.28 eV off, or about 100% of their mean size). On those molecules ωB97M-V (7%) and CCSD(T) (5%) met our marks. The highest step of one atom's removal didn't predict the measured activation energies of eight whole etches of Si and SiO₂, and missed our mark. Three of those, all by halogens or their atoms, had a stage for which no path to a stable product was found, and the other five were off by 0.8 eV on average (about 80%). These checks, and any counts of repeated searches, are from calculations in our DFT code, another code. The quickest 26 of 28 steps that were searched afresh in both codes had the same sort of outcome, though in one a search found only a part of the path. Their r²SCAN+rVV10 barriers and other energies differed by a mean 0.018 eV (under 2%), and by at most 0.05 eV but for two reaction energies (0.13 and 0.28 eV), whose searches probably found different products. The other 2 weren't compared. RPBE has no dispersion term, so can put a state that dispersion binds, as it does a large adsorbed molecule, far too high. The methods' agreement is therefore also counted without it. A value “on a cluster” is a hybrid's on the slab, corrected to the named method on a cluster that is cut from it, and so isn't independent of that hybrid's."], "members": [{"member": "0, (*O)₂SiF₂, bond to *O (a back bond)", "note": "Its own record lists a doubt.", "r²SCAN+rVV10": -0.32, "CCSD(T) on a cluster": -0.2, "HSE06-D3(BJ)": -0.2, "rev-vdW-DF2": -0.25, "RPBE": 0.27, "ωB97M-V on a cluster": -0.2}, {"member": "1, (*O)SiF₃, bond to *O (a back bond)", "note": "Its own record lists a doubt.", "r²SCAN+rVV10": -0.21, "CCSD(T) on a cluster": -0.12, "HSE06-D3(BJ)": -0.12, "rev-vdW-DF2": -0.13, "RPBE": 0.12, "ωB97M-V on a cluster": -0.12}], "agreement": {"margin": 0.03, "all methods but CCSD(T) on a cluster and RPBE and ωB97M-V on a cluster": {"on_each_member's_sign": {"agree": 2, "disagree": 0}, "on_each_pair's_order": {"agree": 1, "disagree": 0}}, "all methods": {"on_each_member's_sign": {"agree": 0, "disagree": 2}, "on_each_pair's_order": {"agree": 0, "disagree": 1}}, "HSE06-D3(BJ) against r²SCAN+rVV10": {"on_each_member's_sign": {"agree": 2, "disagree": 0}, "on_each_pair's_order": {"agree": 1, "disagree": 0}, "mean_difference": 0.105, "mean_absolute_difference_as_percent_of_the_mean_size": 39.6, "mean_absolute_difference_in_changes_between_members_as_percent_of_their_mean_size": 27.3}, "rev-vdW-DF2 against r²SCAN+rVV10": {"on_each_member's_sign": {"agree": 2, "disagree": 0}, "on_each_pair's_order": {"agree": 1, "disagree": 0}, "mean_difference": 0.075, "mean_absolute_difference_as_percent_of_the_mean_size": 28.3, "mean_absolute_difference_in_changes_between_members_as_percent_of_their_mean_size": 9.1}, "CCSD(T) on a cluster against r²SCAN+rVV10": {"on_each_member's_sign": {"agree": 2, "disagree": 0}, "on_each_pair's_order": {"agree": 1, "disagree": 0}, "mean_difference": 0.105, "mean_absolute_difference_as_percent_of_the_mean_size": 39.6, "mean_absolute_difference_in_changes_between_members_as_percent_of_their_mean_size": 27.3}, "RPBE against r²SCAN+rVV10": {"on_each_member's_sign": {"agree": 0, "disagree": 2}, "on_each_pair's_order": {"agree": 0, "disagree": 1}, "mean_difference": 0.46, "mean_absolute_difference_as_percent_of_the_mean_size": 173.6, "mean_absolute_difference_in_changes_between_members_as_percent_of_their_mean_size": 236.4}, "ωB97M-V on a cluster against r²SCAN+rVV10": {"on_each_member's_sign": {"agree": 2, "disagree": 0}, "on_each_pair's_order": {"agree": 1, "disagree": 0}, "mean_difference": 0.105, "mean_absolute_difference_as_percent_of_the_mean_size": 39.6, "mean_absolute_difference_in_changes_between_members_as_percent_of_their_mean_size": 27.3}}}, {"quantity": "the reaction energy, in eV", "methods_and_checks": ["Plane-wave PAW DFT on slabs in VASP 6.6.1, with no zero-point terms. A learned potential proposed the structures, r²SCAN+rVV10 converged them, and any other method is a single point on those. Where 17 saddles from the same search were set against experiments, mostly for small molecules on silicon and metals, r²SCAN+rVV10's energy from the gas was off by 0.38 eV on average (70% of their mean size), and too low in 16. Against seven measured activation energies of eliminations from silanes, halodisilanes and germanes in the gas, r²SCAN+rVV10 with zero-point terms was off by 0.18 eV on average (8%), and missed our mark on the changes between like reactions (0.28 eV off, or about 100% of their mean size). On those molecules ωB97M-V (7%) and CCSD(T) (5%) met our marks. The highest step of one atom's removal didn't predict the measured activation energies of eight whole etches of Si and SiO₂, and missed our mark. Three of those, all by halogens or their atoms, had a stage for which no path to a stable product was found, and the other five were off by 0.8 eV on average (about 80%). These checks, and any counts of repeated searches, are from calculations in our DFT code, another code. The quickest 26 of 28 steps that were searched afresh in both codes had the same sort of outcome, though in one a search found only a part of the path. Their r²SCAN+rVV10 barriers and other energies differed by a mean 0.018 eV (under 2%), and by at most 0.05 eV but for two reaction energies (0.13 and 0.28 eV), whose searches probably found different products. The other 2 weren't compared. RPBE has no dispersion term, so can put a state that dispersion binds, as it does a large adsorbed molecule, far too high. The methods' agreement is therefore also counted without it. A value “on a cluster” is a hybrid's on the slab, corrected to the named method on a cluster that is cut from it, and so isn't independent of that hybrid's."], "members": [{"member": "0, (*O)₂SiF₂, bond to *O (a back bond)", "note": "Its own record lists a doubt. It's to the lowest product found, which is at another bond or site than the path. The path's own is -0.29 eV in r²SCAN+rVV10.", "r²SCAN+rVV10": -0.43, "HSE06-D3(BJ)": -0.3, "rev-vdW-DF2": -0.38, "RPBE": 0.03}, {"member": "1, (*O)SiF₃, bond to *O (a back bond)", "note": "Its own record lists a doubt. It's to the lowest product found. The path's own is -0.16 eV in r²SCAN+rVV10.", "r²SCAN+rVV10": -0.34, "HSE06-D3(BJ)": -0.29, "rev-vdW-DF2": -0.37, "RPBE": -0.51}], "agreement": {"margin": 0.03, "all methods but RPBE": {"on_each_member's_sign": {"agree": 2, "disagree": 0}, "on_each_pair's_order": {"agree": 0, "disagree": 0, "too_close_to_tell": 1}}, "all methods": {"on_each_member's_sign": {"agree": 1, "disagree": 0, "too_close_to_tell": 1}, "on_each_pair's_order": {"agree": 0, "disagree": 1}}, "HSE06-D3(BJ) against r²SCAN+rVV10": {"on_each_member's_sign": {"agree": 2, "disagree": 0}, "on_each_pair's_order": {"agree": 0, "disagree": 0, "too_close_to_tell": 1}, "mean_difference": 0.09, "mean_absolute_difference_as_percent_of_the_mean_size": 23.4, "mean_absolute_difference_in_changes_between_members_as_percent_of_their_mean_size": 88.9}, "rev-vdW-DF2 against r²SCAN+rVV10": {"on_each_member's_sign": {"agree": 2, "disagree": 0}, "on_each_pair's_order": {"agree": 0, "disagree": 0, "too_close_to_tell": 1}, "mean_difference": 0.01, "mean_absolute_difference_as_percent_of_the_mean_size": 10.4, "mean_absolute_difference_in_changes_between_members_as_percent_of_their_mean_size": 88.9}, "RPBE against r²SCAN+rVV10": {"on_each_member's_sign": {"agree": 1, "disagree": 0, "too_close_to_tell": 1}, "on_each_pair's_order": {"agree": 0, "disagree": 1}, "mean_difference": 0.145, "mean_absolute_difference_as_percent_of_the_mean_size": 81.8, "mean_absolute_difference_in_changes_between_members_as_percent_of_their_mean_size": 700.0}}}]}